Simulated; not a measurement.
{"formula": "Na2(HPO3F)2·5H2O", "space_group": "C2/c", "property": "effective masses", "method": {"name": "r²SCAN+rVV10 without spin–orbit coupling or phonons, as the bare bands' conductivity masses, averaged over each edge's carriers at 300 K", "program": "The DFT code and BoltzTraP2 26.3.1", "known_error": "We have no test on bands as narrow as its holes', whose masses depend strongly on the functional, and whose real carriers often hop as small polarons, while in our tests the electrons' masses of 12 semiconductors were 8% off HSE06's."}, "notes": ["A carrier's mass is the harmonic mean over directions.", "The distance to the next band is the least at one k-point, among the states within 0.1 eV of the edge.", "A density-of-states mass gives the effective density of states at 300 K, and can lie under the conductivity mass where a band isn't parabolic.", "The remaining notes are on the crystal's structure and ground state.", "The gap in r²SCAN+rVV10 is typically 20 to 30% too narrow, by our tests."], "structure": {"cell": {"a": 19.17, "b": 5.166, "c": 12.349, "beta": 110.48}, "sites": [["Na", "8f", 0.02, 0.0876, 0.3802], ["H", "8f", 0.0406, 0.4448, 0.7584], ["H", "8f", 0.0836, 0.3738, 0.0152], ["H", "8f", 0.1133, 0.1293, 0.0884], ["H", "8f", 0.1531, 0.3955, 0.4374], ["H", "8f", 0.1568, 0.2666, 0.554], ["H", "8f", 0.2326, 0.51, 0.812], ["P", "8f", 0.164, 0.1607, 0.7842], ["O", "4e", 0, 0.435, 0.25], ["O", "8f", 0.0676, 0.2056, 0.0354], ["O", "8f", 0.0849, 0.112, 0.7695], ["O", "8f", 0.1233, 0.3469, 0.4835], ["O", "8f", 0.1831, 0.4522, 0.8171], ["O", "8f", 0.19, 0.0774, 0.6875], ["F", "8f", 0.2151, 0.0135, 0.895]], "relaxed_in": "r²SCAN+rVV10", "starting_structure": "a calculated one from the Materials Project"}, "values": {"electron_mass_mₑ": 0.56, "electron_masses_by_direction_mₑ": {"at 3° from c": 0.54, "along b": 0.55, "at 3° from the normal to the bc plane": 0.58}, "electron_density_of_states_mass_mₑ": 0.55, "effective_density_of_conduction_states_at_300_K_per_cm3": 1e+19, "conduction_bottom_at": "Γ", "distance_to_the_next_conduction_band_eV": 1.07, "hole_mass_mₑ": 16, "hole_masses_by_direction_mₑ": {"at 17° from c": 8.2, "along b": 25, "at 17° from the normal to the bc plane": 43}, "hole_density_of_states_mass_mₑ": 14, "effective_density_of_valence_states_at_300_K_per_cm3": 1.3e+21, "valence_top_at": "Γ", "distance_to_the_next_valence_band_eV": 0.0}, "ground_state": {"method": "r²SCAN+rVV10", "program": "dft", "energy_above_hull_meV_per_atom": 8, "magnetic_order": "none"}, "run_times": {"this_property": ["r²SCAN+rVV10 single point with band energies, 6 runs (58 atoms, 20 k-points): from 12 s (bands at 5 k-points) to 69 s (bands at 320 k-points) on 16 vCPUs (AMD EPYC), summing to 4.8 min.", "BoltzTraP2, band interpolation and Boltzmann transport (58 atoms, 12 bands, 416 irreducible k-points): 18 s on 4 vCPUs (AMD EPYC).", "Together these used 77 vCPU-minutes."]}}